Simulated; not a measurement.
{"formula": "NaScP2O7", "space_group": "P2_1/c", "property": "large polarons", "method": {"name": "r²SCAN, by Fröhlich's model and Feynman's solution of it, from the band masses, the Born charges and the vibrations at Γ", "program": "dft", "known_error": "In our tests on six simple semiconductors and halides, the electrons' coupling lay within 20% of the value that follows from measurements in five (listed by Devreese, arXiv:cond-mat/0004497) and was half of it in CuCl (whose measured phonon we took from memory), and holes, edges of d or f bands and compounds of Pb, Bi or Po weren't tested."}, "notes": ["Masses are in electron masses, at the polar phonons' energy from each band edge, and α is the Fröhlich coupling. The model leaves out short-range forces, which can trap a carrier whatever its α.", "Here k is in the reciprocal vectors of the cell that is given.", "The remaining notes are on the crystal's structure and ground state.", "The gap in r²SCAN is typically 20 to 30% too narrow, by our tests."], "caution": "Some of these results are doubtful; see the notes after them.", "values": {"electron_frohlich_coupling": 13.0, "electron_polaron_binding_meV": null, "electron_polaron_mass_m_e": null, "hole_frohlich_coupling": 7.02, "hole_polaron_binding_meV": null, "hole_polaron_mass_m_e": null, "mean_longitudinal_polar_phonon_meV": 70}, "structure": {"cell": {"a": 8.863, "b": 5.292, "c": 13.38, "beta": 115.68}, "sites": [["Na", "4e", 0.0472, 0.23, 0.1912], ["Sc", "4e", 0.239, 0.2382, 0.9723], ["P", "4e", 0.1804, 0.7225, 0.1166], ["P", "4e", 0.3318, 0.7454, 0.3525], ["O", "4e", 0.0244, 0.7239, 0.6342], ["O", "4e", 0.1879, 0.0546, 0.5885], ["O", "4e", 0.2008, 0.5996, 0.5355], ["O", "4e", 0.2258, 0.5399, 0.865], ["O", "4e", 0.2459, 0.0079, 0.8456], ["O", "4e", 0.3354, 0.7178, 0.7341], ["O", "4e", 0.4885, 0.2448, 0.5633]], "relaxed_in": "r²SCAN", "starting_structure": "a measured one from the Crystallography Open Database"}, "ground_state": {"method": "r²SCAN", "program": "dft", "energy_above_hull_meV_per_atom": 0, "magnetic_order": "none"}, "notes_on_the_results": {"notes": ["ε∞ is 2.68 and ε₀ is 8.09, and 1/ε∞ − 1/ε₀, as a mean over directions, is 0.249. The longitudinal polar modes that screen most lie between 23 and 155 meV. One mean stands for them only roughly.", "Electrons, at a point near k = (0, 0.14, 0): the conductivity mass is 19, and α uses ⟨√m⟩² = 12. Summed over the polar modes, α is 12.95, and with a mean phonon of 70 meV the length √(ħ/2mω) is 2.1 Å. The polaron is bound by 1440 meV, and its mass is 9300. With the band's anisotropy, the coupling adds to the polaron's mass, to first order, as α = 14.82 would in a round band. By direction and band, the masses run from about 4.8 to 29 or more, so one mass stands for them only roughly. The polaron's binding and mass count as no value, since so strongly coupled a carrier may well trap itself and hop, which a large polaron's model doesn't describe. Many carriers would lie further from the edge than the band was followed, so the conductivity mass and the polaron's mass are rough.", "Holes, at Γ: the conductivity mass is 4.0, and α uses ⟨√m⟩² = 3.6. Summed over the polar modes, α is 7.02, and with a mean phonon of 69 meV the length √(ħ/2mω) is 3.9 Å. The polaron is bound by 565 meV, and its mass is 65. By direction and band, the masses run from about 2.2 to 8.0 or more, so one mass stands for them only roughly. The polaron's binding and mass count as no value, since so strongly coupled a carrier may well trap itself and hop, which a large polaron's model doesn't describe.", "Each band within 0.12 eV of an edge is calculated out to 0.4 Å⁻¹ from it, and interpolated smoothly between the calculated directions. The conductivity mass is from the carriers' mean squared speed in those bands, by Boltzmann's weights. Their kT is set to two fifths of the phonons' energy, so that a parabolic band's current would be carried at that energy.", "For the coupling and the range of masses, a band is taken as a parabola in each direction, which understates α and the polaron's mass where it flattens further out. Where it doesn't reach the phonons' energy, the parabola is fitted where it comes nearest to that, and is rough. In the coupling, a split-off band counts by its Boltzmann factor at 300 K, or is left out if it's over 0.04 eV away and flat in some direction. A polaron's mass is the conductivity mass times the factor that Feynman's whole solution gives for the ellipsoid that best fits its band."]}, "run_times": {"this_property": ["r²SCAN DFPT Γ-point phonons, permittivity and Born charges with their ground state (44 atoms, 18 k-points, further k-points of its own for the field's response): 3.2 min on 16 vCPUs (Intel Xeon).", "r²SCAN single point with band energies, 2 runs (44 atoms, 18 k-points): 81 s (bands at 105 k-points) and 2.0 min (bands at 196 k-points) on 16 vCPUs (Intel Xeon).", "Together these used 1.7 vCPU-hours."]}}